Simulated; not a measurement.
{"formula": "AgScSe2", "space_group": "P-3m1", "property": "point defect", "of": {"defect": "Sc vacancy"}, "method": {"name": "r²SCAN supercell at one k-point, searched from several starting structures in PBEsol, corrected for its size, and set against HSE06's band edges", "program": "VASP 6.6.1, with our DFT code for the band edges and the permittivity, and pydefect 0.10.1 for the correction"}, "notes": ["Charges from +1 to −3 were calculated, in a supercell of 48 atoms whose images lie 10.2 Å apart. There, at one mean-value k-point, away from Γ, VASP relaxed 17 defect structures with PBEsol, and then, with r²SCAN, the best at each charge that the defect held. A relaxation stops, often at its first step in the second functional, once it is predicted to gain under 4 meV more in the first or 8 meV in the second, and that gain is counted. One that runs out of steps may have up to 50 meV left. The size correction (after Kumagai and Oba) uses a static permittivity of 16 to 27 by axis.", "At a charge of −1 or above, the vacancy's holes can bond the anions around it in many ways. So further starting structures brought those anions together, or moved one towards the empty site. The most promising new structures, if any, were also relaxed in r²SCAN, and count where it finds them clearly lower. A still lower one isn't ruled out.", "The remaining notes are on the crystal's structure and ground state.", "r²SCAN puts Cu's and Ag's filled d levels too high, so such a compound's gap is typically 0.6 to 1.1 eV too narrow, and can close."], "caution": "Some of these results are doubtful; see the notes after them.", "structure": {"cell": {"a": 3.896, "c": 6.627}, "sites": [["Ag", "1a", 0, 0, 0], ["Sc", "1b", 0, 0, 0.5], ["Se", "2d", "1/3", "2/3", 0.2683]], "relaxed_in": "r²SCAN", "starting_structure": "a calculated one from the Materials Project"}, "values": {"host_band_gap_eV": 1.52, "stable_charges": [1, -2, -3], "further_charges_may_be_stable": true, "transition_levels": [{"charges": "+1/-2", "above_valence_band_eV": 0.04, "below_conduction_band_eV": 1.47}, {"charges": "-2/-3", "above_valence_band_eV": 0.1, "below_conduction_band_eV": 1.42, "kind": "shallow acceptor"}], "formation_energy_with_fermi_level_at_valence_band_top_eV": {"+1": 2.21, "-2": 2.34, "-3": 2.44}, "formation_energy_with_fermi_level_in_mid_gap_eV": 0.16, "growth_for_these_energies": {"favours_the_defect": "most", "chemical_potentials_from_elements_at_0_K_eV": {"Sc": -4.86}, "in_equilibrium_with": ["solid AgSe₂ (structure by analogy)"]}, "opposite_growth": {"chemical_potentials_from_elements_at_0_K_eV": {"Sc": -4.33}, "in_equilibrium_with": ["elemental Ag", "solid Sc₂Se₃ from the Materials Project"], "adds_to_formation_energy_eV": 0.53}}, "ground_state": {"method": "r²SCAN", "program": "our DFT code", "energy_above_hull_meV_per_atom": 0, "magnetic_order": "none"}, "notes_on_the_results": {"notes": ["Aligned by the mean electrostatic potential, HSE06's valence-band top lies 0.27 eV below r²SCAN's, and its conduction-band bottom 0.26 eV above r²SCAN's, whose gap is 0.98 eV with the supercell's settings. Unless it is said below, a deep level stays put while those edges move, so its depth changes by that edge's shift.", "The level (+1/−2) takes more than one electron at once, but there the charge 0 lies 0.04 eV higher by a hydrogen-like estimate and −1 lies 0.00 eV higher by a hydrogen-like estimate, so near that a negative U isn't shown. The level (−2/−3) is shallow: no deeper state of its hole was found by a search that began in PBEsol, and a hydrogen-like model with a calculated band mass of 0.41 free-electron masses binds it by roughly 0.096 eV.", "At a charge of −3, its 6 nearest Se (at first 2.72 Å away) move about 0.1 Å outwards, and its 2 nearest Ag (at first 3.31 Å away) move about 0.3 Å inwards. At a charge of +1, one Se atom nearby moves 2.1 Å towards the site, and then has 3 Se at 2.48 to 2.91 Å.", "At a charge of −1 it or the atoms near it can rearrange, but the best such structure that was found misses being stable by 0.15 eV where it comes nearest: its 6 nearest Se (at first 2.72 Å away) move by up to 0.2 Å outwards and 0.6 Å inwards, and its 2 nearest Ag (at first 3.31 Å away) move about 0.3 Å inwards, and two Se have formed a bond of 2.47 Å.", "With the Fermi level at the valence-band top, Ag on Sc's site and a distant vacancy of Ag together cost 0.6 eV less, so there this vacancy may turn into such a pair.", "With the Fermi level less than 0.71 eV below the conduction-band bottom its energy is below zero, so it would form until it had pushed the Fermi level back.", "The level (+1/−2) lies so near the valence-band top that the charge +1 may not be stable. Only the nearest neighbours are listed, so longer bonds may be left out."], "on_the_method": {"known_error": "This sort of defect wasn't checked systematically, but donors' levels deeper than 0.1 eV were 0.4 eV from measured ones on average, and anion vacancies' 0.6 eV; formation energies were 0.5 eV off for Schottky and Frenkel pairs, nearly all in halides, and a like calculation of neutral oxygen vacancies was 0.8 eV off."}}, "run_times": {"this_property": ["Our DFT code, r²SCAN single point (4 atoms, 144 k-points): 5 s on 4 vCPUs (AMD EPYC).", "Our DFT code, HSE06 single point with band energies (4 atoms, 196 k-points, bands at 3 k-points): 34 s on 16 vCPUs (AMD EPYC).", "Our DFT code, r²SCAN single point with band energies (4 atoms, 243 k-points, bands at 4 k-points): 5 s on 4 vCPUs (AMD EPYC).", "Our DFT code, r²SCAN DFPT Γ-point phonons, permittivity and Born charges with their ground state (4 atoms, 196 k-points, 405-point k-mesh for the density and further k-points of its own for the field's response): 72 s on 4 vCPUs (AMD EPYC).", "pydefect, finite-size charge corrections, 20 runs: 2 to 3 s each on 4 vCPUs, summing to 41 s.", "Its runs, timed or not, include those on the perfect crystal, and any on an element, but not those behind its hull of competing phases."]}}